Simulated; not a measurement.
{"series": "Guests put into the same voids of amorphous Ta₅₀N₃₂O₁₈, in which only the guest changes", "guest": "Rh", "host": "amorphous Ta₅₀N₃₂O₁₈", "what": "One extra Rh atom, put in turn into each cell's roomiest void and the roomiest that lies 4.5 Å or more from that, and the lowest way that was found out of the place in which it comes to rest. That can be the site of a host atom, which it has pushed away. These are single hops, often uphill or with neighbours moving too, and not a path across the film.", "method": "Plane-wave PAW DFT in our DFT code, in neutral cells at the host's own lattice, with a Gaussian smearing of 0.1 eV and no vibrational terms. r²SCAN relaxed the atoms to about 0.025 eV/Å, and ran climbing-image elastic bands to 0.06, at the one k-point (¼, ¼, ¼) and without the program's default test that a top has only one unstable direction. Its energies are single points with a search for lower electronic states, on a shifted 2×2×2 mesh, with a smooth cutoff centred on 540 eV, and are extrapolated to no smearing. PBEsol and RPBE have the same structures, scaled to the host's volume in that functional, with no relaxation or search of their own, so a very low barrier can come out negative. They start from r²SCAN's state, or for a foreign guest from V to Ni afresh, with a moment on it.", "search": "The learned potential PET-MAD-S 1.6 let the guest fall, up to six times, to any lower state that it found within 2 Å or behind a barrier under 0.3 eV. It then pulled it in up to 16 directions until it rested in a well 2 Å or more away, and relaxed up to six of those paths. r²SCAN ran up to four of the lowest. From r²SCAN's start, another learned potential then made bands to up to 32 points around the guest, and r²SCAN ran up to three of the lowest. Where r²SCAN met a lower start, both searches proposed again from there, for up to six rounds in all. r²SCAN's lowest band from the last start that moves the guest 1.8 Å or more is given, with any that ends in a well preferred. In 1 of the voids a like guest's result pointed to a much lower path or site, so its path, or its whole structure with this guest in its place, was tried too, with more rounds from any lower start. ", "definitions": "The solution energy is the cell's with the guest, less the host's and that of an atom of the guest's element. Where the host relaxed to a lower state once the guest was taken out, that state is the reference (host_settled_by_eV). The barrier is the path's top over its start, and the top over the element is the sum of those two. Any settling of the glass along the path counts in its top and end. Where the guest's resting place includes the chief moves of a still lower state, which the same cell reached once a guest was taken out in another run, that one is the reference (host_settled_in_another_run_by_eV). An element's reference is its crystal, relaxed in each functional: face-centred cubic Rh. A rate is (kT/h) exp(−barrier/kT), with that prefactor assumed, for a guest that is already at the start. It ignores the hop back, and so is no rate of diffusion. Neighbours lie within 0.45 Å of the sum of the two covalent radii. Charges and volumes are Bader's, and are null where the program warned of unstable basins at or beside the guest, and for Be, whose charges proved erratic. Moments are Hirshfeld's, and in a host that is otherwise no magnet a small one on the cell alone may be an artefact. atoms_near lists those within 3.6 Å of the guest, by their x, y and z from it in Å. band is at the one k-point, and gives each image's distance of the guest from its start in Å, and its energy in eV. Of the other bands, an unfinished one was usually stopped as too high, so its top is no saddle, and one to no well ends under 0.05 eV below its top. band's_warnings are the program's own codes. estimated_change_at_a_relaxed_volume_eV comes from the pressures and the bulk modulus, and isn't included in any value.", "lab_check": "This missed its check. It rests on three loose measurements of Cu's activation energy, with a mark of 25% on average. The last probably includes the energy of solution, and our mean top over the element is 58% under it. We found no value that we could use for amorphous Ta–N, Ta–Si–N, Ti–Si–N, W–N or a carbide. In 32 scored cases in metallic glasses the same barrier was on average 53% off, and too low in all. So these single hops' barriers and rates shouldn't be taken for those of long-range diffusion. No solution energy was checked.", "known_errors": "Sites differ, so in nitrides and carbides a case's mean solution energy has a standard error of about 0.24 eV (34% of its typical size), and its mean barrier one of 0.23 eV (18%). In other hosts those are 0.16 eV (26%) and 0.18 eV (16%). A missed path leaves a barrier too high, and a missed site leaves a solution energy too high and usually its barrier too low. A settling of the glass that no run exposed counts as binding, and leaves a solution energy too low. The later rounds of the search lowered the first round's top by over 0.1 eV in 161 of 791 voids. In 5% of hops the motion across the top is chiefly the host's, so the barrier of the guest's own step may differ. In 15 cases, a search twice as hard from another seed moved 90 solution energies by a mean of 0.24 eV (31% of their mean size): 22 down and 14 up by over 0.1 eV, and at worst by 2.0. It moved 88 barriers by a mean of 0.29 eV (22% of their mean size): 22 down and 24 up by over 0.1 eV, and at worst by 2.5. It moved those 15 cases' mean barriers by a mean of 0.16 eV (12% of their mean size). Going from the one k-point to the mesh moved 1309 barriers of voids and vacancies by a mean of 0.05 eV (5% of their mean size), and a 3×3×3 mesh then moved 16 voids' barriers by a mean of 0.02 eV (1% of their mean size). VASP's r²SCAN, on the same structures, differed from 23 barriers by a mean of 0.005 eV (0.5% of their mean size). The test of a top's order left 13 voids' barriers unchanged, 12 of them in metallic glasses. Three more, in trial cells of nitrides, gave no comparison, as the repeat found a lower start. No larger cell was tried.", "the_host": {"cells": "3 periodic cells with no surface, chosen from four or five for a low energy and no strong Bragg peak, though so small a cell can be partly ordered or demixed. Learned potentials quenched them from the melt (NEP89, under 1 GPa, at about 100 and 600 K/ps; PET-MAD-S 1.6 at about 300 K/ps), with springs to keep hot anions from pairing. The learned PET-MAD-S 1.6 annealed each briefly and kept whichever of 410 or more local disturbances, swaps of unlike atoms among them, lowered it, and r²SCAN relaxed it to about zero stress. Such a glass can still settle further, and a deposited film can be more porous, less pure or crystalline.", "atoms_in_a_cell": {"N": 36, "O": 20, "Ta": 56}, "in_r²SCAN_without_spin": {"density_g_cm3": 13.16, "one_cell's_rough_bulk_modulus_GPa": 230, "states_at_the_Fermi_level_per_eV_and_atom": 0.28, "mean_Bader_charges_e": {"N": -1.71, "O": -1.29, "Ta": 1.56}}}, "over_the_voids": {"solution_energy_eV": {"count": 6, "mean": {"r²SCAN": -0.09, "PBEsol": -0.11, "RPBE": 0.13}, "r²SCAN's_range": [-1.34, 0.45], "r²SCAN's_standard_error": 0.26, "methods'_agreement_beyond_0.05_eV": {"on_each_member's_sign": {"agree": 4, "disagree": 2}, "on_each_pair's_order": {"agree": 10, "disagree": 3, "too_close_to_tell": 2}}}, "barrier_eV": {"count": 6, "mean": {"r²SCAN": 1.84, "PBEsol": 1.79, "RPBE": 1.73}, "r²SCAN's_range": [0.76, 3.36], "r²SCAN's_standard_error": 0.4, "methods'_agreement_beyond_0.05_eV": {"on_each_member's_sign": {"agree": 6, "disagree": 0}, "on_each_pair's_order": {"agree": 13, "disagree": 2}}}, "top_over_the_element_eV": {"count": 6, "mean": {"r²SCAN": 1.74, "PBEsol": 1.68, "RPBE": 1.87}, "r²SCAN's_range": [1.21, 2.72], "r²SCAN's_standard_error": 0.23, "methods'_agreement_beyond_0.05_eV": {"on_each_member's_sign": {"agree": 6, "disagree": 0}, "on_each_pair's_order": {"agree": 13, "disagree": 1, "too_close_to_tell": 1}}}}, "voids": [{"cell": 1, "solution_energy_eV": {"r²SCAN": -1.34, "PBEsol": -1.36, "RPBE": -1.21}, "barrier_eV": {"r²SCAN": 3.36, "PBEsol": 3.13, "RPBE": 3.47}, "top_over_the_element_eV": {"r²SCAN": 2.01, "PBEsol": 1.77, "RPBE": 2.26}, "end_over_start_eV": {"r²SCAN": 2.59, "PBEsol": 2.4, "RPBE": 2.9}, "log10_of_the_hop's_rate_per_s": {"100 °C": {"r²SCAN": -32.4, "PBEsol": -29.4, "RPBE": -33.9, "spread": 4.5}, "400 °C": {"r²SCAN": -12.0, "PBEsol": -10.3, "RPBE": -12.8, "spread": 2.5}}, "in_r²SCAN": {"start's_distance_from_the_void_Å": 3.5, "at_the_start": {"neighbours": {"N": {"count": 1, "shortest_Å": 2.12, "mean_Å": 2.12}, "Ta": {"count": 9, "shortest_Å": 2.46, "mean_Å": 2.82}}, "charge_e": -1.16, "volume_Å³": 18.9, "moment_μB": 0.0, "atoms_near": "N 1.51 -0.06 1.49; Ta -2.04 1.15 0.78; Ta 1.45 -2.11 0.64; Ta 0.89 2.07 1.64; Ta -1.92 -0.11 -2.05; Ta -0.42 -2.36 -1.55; Ta 2.84 0.46 0.13; Ta 1.11 2.30 -1.41; Ta -1.54 -2.10 1.44; N -0.02 -0.83 -2.90; Ta 1.92 -0.57 -2.26; N -0.99 1.89 -2.35; N 0.02 3.21 0.06; N -2.87 -0.40 1.57; N -0.24 -3.30 0.40; O -3.25 0.73 -0.81; N -1.13 2.08 2.52; N -0.97 -1.17 3.24"}, "host_atoms_displaced_over_1_Å_at_the_start": {"N": 3, "Ta": 3}, "rise_in_the_cell's_pressure_on_insertion_GPa": 2.23, "estimated_change_at_a_relaxed_volume_eV": {"solution_energy": -0.09, "barrier": 0.07}, "at_the_top": {"neighbours": {"N": {"count": 2, "shortest_Å": 2.18, "mean_Å": 2.34}, "Ta": {"count": 7, "shortest_Å": 2.36, "mean_Å": 2.93}}, "charge_e": -0.74, "volume_Å³": 20.6, "moment_μB": 0.0, "atoms_near": "N 0.94 -1.27 -1.50; Ta -1.33 0.71 1.82; N 0.61 1.88 -1.52; Ta 0.20 -2.66 -0.28; Ta -2.45 0.07 -1.22; Ta 1.31 0.31 -2.68; Ta 2.28 1.98 -0.17; N 0.94 2.66 1.29; O -3.03 0.41 0.64; Ta -0.47 3.15 -0.21; O -1.71 2.63 1.33; N -1.84 -0.96 2.74; N 2.34 -0.36 2.55; Ta 2.94 -1.64 -1.07"}, "moving_most_across_the_top": "the guest", "at_the_end": {"neighbours": {"N": {"count": 2, "shortest_Å": 2.12, "mean_Å": 2.12}, "Ta": {"count": 8, "shortest_Å": 2.49, "mean_Å": 2.91}}, "charge_e": -0.86, "volume_Å³": 20.2, "moment_μB": 0.0}, "jump_Å": 2.54, "neighbours_left_behind": 6, "other_atoms_that_moved_over_1_Å": ["Ta 2.0"], "band": [[0.0, 0.0], [0.0, 0.2], [0.1, 0.42], [0.2, 0.52], [0.3, 0.43], [0.5, 0.89], [0.9, 2.24], [1.2, 3.15], [1.7, 3.34], [2.2, 3.03], [2.5, 2.57]], "other_bands'_tops_eV": ["3.62 (unfinished)", "4.63 (unfinished)", "4.71 (unfinished)", "5.02 (unfinished)", "6.05 (unfinished)"], "moved_with_spin": false, "rise_in_the_cell's_pressure_from_start_to_top_GPa": -1.09}}, {"cell": 1, "took_the_site_of_a_host_atom": "Ta", "solution_energy_eV": {"r²SCAN": 0.01, "PBEsol": -0.15, "RPBE": 0.13}, "barrier_eV": {"r²SCAN": 1.48, "PBEsol": 1.6, "RPBE": 1.33}, "top_over_the_element_eV": {"r²SCAN": 1.49, "PBEsol": 1.45, "RPBE": 1.46}, "end_over_start_eV": {"r²SCAN": 1.19, "PBEsol": 1.3, "RPBE": 1.24}, "log10_of_the_hop's_rate_per_s": {"100 °C": {"r²SCAN": -7.1, "PBEsol": -8.7, "RPBE": -5.1, "spread": 3.6}, "400 °C": {"r²SCAN": 2.1, "PBEsol": 1.2, "RPBE": 3.2, "spread": 2.0}}, "host_settled_by_eV": {"r²SCAN": 0.09}, "in_r²SCAN": {"start's_distance_from_the_void_Å": 3.5, "at_the_start": {"neighbours": {"N": {"count": 1, "shortest_Å": 2.25, "mean_Å": 2.25}, "Ta": {"count": 7, "shortest_Å": 2.56, "mean_Å": 2.76}}, "charge_e": -0.87, "volume_Å³": 19.1, "moment_μB": 0.0, "atoms_near": "N 1.84 0.82 1.01; Ta 0.91 2.39 0.06; Ta -2.17 -0.99 -0.98; O 0.71 1.82 -1.76; Ta 0.71 -1.59 -1.97; Ta -0.11 -2.54 0.69; O -0.82 -0.39 -2.50; Ta 0.78 0.08 2.71; Ta -2.03 -0.77 2.00; O -1.13 0.94 2.58; N -3.10 0.15 0.58; Ta 2.82 -1.10 0.94; N 1.29 -1.94 2.27; O 0.00 2.95 1.69"}, "host_atoms_displaced_over_1_Å_at_the_start": {"N": 1, "Ta": 2}, "rise_in_the_cell's_pressure_on_insertion_GPa": 0.92, "estimated_change_at_a_relaxed_volume_eV": {"solution_energy": 0.0, "barrier": -0.02}, "at_the_top": {"neighbours": {"O": {"count": 2, "shortest_Å": 2.1, "mean_Å": 2.25}, "Ta": {"count": 7, "shortest_Å": 2.42, "mean_Å": 2.94}}, "charge_e": -0.59, "volume_Å³": 20.2, "moment_μB": 0.0, "atoms_near": "O 0.95 1.73 -0.73; O -2.24 0.34 -0.80; Ta 1.19 -1.98 -0.72; Ta 1.14 1.88 1.25; Ta -2.05 -1.45 0.35; N 1.23 -0.64 -2.50; Ta 2.54 0.75 -1.35; N 2.09 0.43 2.28; Ta 0.15 -2.75 1.91; Ta -0.74 -1.29 -3.01; N -2.84 -0.12 1.82; Ta -3.07 1.51 0.49"}, "moving_most_across_the_top": "the guest", "at_the_end": {"neighbours": {"N": {"count": 1, "shortest_Å": 2.35, "mean_Å": 2.35}, "O": {"count": 2, "shortest_Å": 2.08, "mean_Å": 2.19}, "Ta": {"count": 6, "shortest_Å": 2.47, "mean_Å": 2.81}}, "charge_e": -0.61, "volume_Å³": 20.1, "moment_μB": 0.0}, "jump_Å": 2.08, "neighbours_left_behind": 5, "other_atoms_that_moved_over_1_Å": ["O 2.1"], "band": [[0.0, 0.0], [0.2, 0.76], [0.2, 0.37], [0.3, 0.56], [0.2, 0.38], [1.3, 1.45], [2.1, 1.2]], "band's_warnings": ["neb_end_point"], "other_bands'_tops_eV": ["1.48", "1.48", "1.48", "1.90 (unfinished)"], "moved_with_spin": false, "rise_in_the_cell's_pressure_from_start_to_top_GPa": 0.83}}, {"cell": 2, "solution_energy_eV": {"r²SCAN": 0.45, "PBEsol": 0.13, "RPBE": 0.76}, "barrier_eV": {"r²SCAN": 0.76, "PBEsol": 0.75, "RPBE": 0.53}, "top_over_the_element_eV": {"r²SCAN": 1.21, "PBEsol": 0.88, "RPBE": 1.29}, "end_over_start_eV": {"r²SCAN": 0.18, "PBEsol": 0.09, "RPBE": -0.03}, "log10_of_the_hop's_rate_per_s": {"100 °C": {"r²SCAN": 2.6, "PBEsol": 2.8, "RPBE": 5.7, "spread": 3.1}, "400 °C": {"r²SCAN": 7.4, "PBEsol": 7.6, "RPBE": 9.2, "spread": 1.8}}, "host_settled_in_another_run_by_eV": {"r²SCAN": 0.49}, "in_r²SCAN": {"start's_distance_from_the_void_Å": 3.1, "at_the_start": {"neighbours": {"N": {"count": 2, "shortest_Å": 2.1, "mean_Å": 2.2}, "Ta": {"count": 5, "shortest_Å": 2.43, "mean_Å": 2.66}}, "charge_e": -0.5, "volume_Å³": 19.2, "moment_μB": 0.0, "atoms_near": "N -1.74 1.08 -0.46; N 0.29 1.15 1.98; Ta 1.69 1.69 0.43; Ta 1.86 -1.39 -0.90; O -1.91 -0.85 1.44; Ta -1.65 -0.39 -1.93; Ta -1.89 1.18 1.68; O 1.49 -2.39 0.74; Ta -0.76 2.60 -1.34; O 2.60 0.84 -1.49; O -1.26 -2.36 -1.66; O 1.06 -1.37 -2.74; O 0.40 -1.11 3.21; N -0.89 3.25 0.66; N 3.24 0.73 1.22"}, "host_atoms_displaced_over_1_Å_at_the_start": {"N": 1, "O": 3, "Ta": 1}, "rise_in_the_cell's_pressure_on_insertion_GPa": 0.39, "estimated_change_at_a_relaxed_volume_eV": {"solution_energy": 0.0, "barrier": -0.02}, "at_the_top": {"neighbours": {"N": {"count": 1, "shortest_Å": 2.1, "mean_Å": 2.1}, "Ta": {"count": 5, "shortest_Å": 2.46, "mean_Å": 2.62}}, "charge_e": -0.67, "volume_Å³": 20.1, "moment_μB": 0.0, "atoms_near": "N -1.91 0.86 0.04; Ta 1.50 1.24 1.50; Ta -1.94 -0.78 -1.31; Ta 1.85 -1.78 -0.09; Ta -0.83 2.49 -0.51; O 2.56 0.35 -0.89; O 0.95 -1.73 -1.89; Ta -1.78 0.82 2.17; N 0.14 0.80 2.91; O -1.98 -1.17 2.16; O -1.41 -2.69 -0.90; O 1.33 -2.59 1.59; N -1.83 0.67 -2.70; N 1.14 3.18 -0.32; N -0.92 2.91 1.48"}, "moving_most_across_the_top": "the guest", "at_the_end": {"neighbours": {"O": {"count": 2, "shortest_Å": 2.11, "mean_Å": 2.12}, "Ta": {"count": 8, "shortest_Å": 2.62, "mean_Å": 2.92}}, "charge_e": -0.79, "volume_Å³": 20.1, "moment_μB": 0.0}, "jump_Å": 2.53, "neighbours_left_behind": 3, "other_atoms_that_moved_over_1_Å": [], "band": [[0.0, 0.0], [0.1, 0.05], [0.9, 0.7], [1.7, 0.27], [1.7, 0.07], [2.0, -0.12], [1.9, -0.05], [1.9, -0.01], [2.2, 0.2], [2.5, 0.14]], "band's_warnings": ["neb_end_point"], "other_bands'_tops_eV": ["0.71", "0.91", "0.86 (unfinished)", "1.94 (unfinished)"], "moved_with_spin": false, "rise_in_the_cell's_pressure_from_start_to_top_GPa": 1.06}}, {"cell": 2, "took_the_site_of_a_host_atom": "O", "solution_energy_eV": {"r²SCAN": -0.1, "PBEsol": 0.19, "RPBE": 0.09}, "barrier_eV": {"r²SCAN": 1.43, "PBEsol": 1.11, "RPBE": 1.45}, "top_over_the_element_eV": {"r²SCAN": 1.33, "PBEsol": 1.3, "RPBE": 1.55}, "end_over_start_eV": {"r²SCAN": 0.61, "PBEsol": 0.47, "RPBE": 0.68}, "log10_of_the_hop's_rate_per_s": {"100 °C": {"r²SCAN": -6.4, "PBEsol": -2.1, "RPBE": -6.7, "spread": 4.6}, "400 °C": {"r²SCAN": 2.5, "PBEsol": 4.9, "RPBE": 2.3, "spread": 2.6}}, "host_settled_in_another_run_by_eV": {"r²SCAN": 0.3}, "in_r²SCAN": {"start's_distance_from_the_void_Å": 1.3, "at_the_start": {"neighbours": {"N": {"count": 1, "shortest_Å": 2.3, "mean_Å": 2.3}, "O": {"count": 1, "shortest_Å": 2.42, "mean_Å": 2.42}, "Ta": {"count": 7, "shortest_Å": 2.45, "mean_Å": 2.79}}, "charge_e": -1.04, "volume_Å³": 20.1, "moment_μB": 0.0, "atoms_near": "N -0.55 2.11 -0.74; O 2.19 -0.50 -0.91; Ta -2.24 0.98 0.02; Ta 1.57 1.68 -0.95; Ta 1.28 -2.28 -0.21; Ta -1.52 -1.95 -1.04; Ta 0.55 -1.09 2.46; Ta 1.08 -0.53 -2.72; O 1.83 0.57 2.29; N -3.11 -0.79 -0.42; O -0.20 -2.96 1.46; O -0.60 0.58 3.30; N 1.73 2.84 0.94; O -2.87 0.70 1.80; Ta 0.72 2.25 2.66"}, "host_atoms_displaced_over_1_Å_at_the_start": {"N": 2, "O": 3}, "rise_in_the_cell's_pressure_on_insertion_GPa": 1.82, "estimated_change_at_a_relaxed_volume_eV": {"solution_energy": 0.03, "barrier": 0.0}, "at_the_top": {"neighbours": {"N": {"count": 1, "shortest_Å": 2.21, "mean_Å": 2.21}, "Ta": {"count": 8, "shortest_Å": 2.52, "mean_Å": 2.87}}, "charge_e": -1.08, "volume_Å³": 20.4, "moment_μB": 0.0, "atoms_near": "N -0.32 2.18 0.15; Ta -2.02 1.14 0.97; Ta 1.86 1.72 0.03; Ta 1.51 -2.00 0.56; O 2.55 -0.32 -0.21; Ta -1.46 -1.89 0.97; Ta 1.66 -0.20 -2.21; N -0.36 0.63 -2.87; Ta 0.06 2.41 -1.88; N -3.00 -0.59 0.60; Ta 0.84 -0.94 3.22; Ta -0.99 -1.39 -3.02; O 0.06 -2.73 2.22"}, "moving_most_across_the_top": "the guest", "at_the_end": {"neighbours": {"N": {"count": 2, "shortest_Å": 2.33, "mean_Å": 2.37}, "Ta": {"count": 10, "shortest_Å": 2.5, "mean_Å": 2.96}}, "charge_e": -0.99, "volume_Å³": 19.1, "moment_μB": 0.0}, "jump_Å": 2.04, "neighbours_left_behind": 4, "other_atoms_that_moved_over_1_Å": ["Ta 1.5"], "band": [[0.0, 0.0], [0.1, 0.42], [0.1, 0.77], [0.1, 0.82], [0.5, 1.2], [0.9, 1.41], [1.4, 1.25], [1.8, 0.75], [2.0, 0.55], [2.0, 0.51], [2.0, 0.64]], "band's_warnings": ["neb_end_point"], "other_bands'_tops_eV": ["1.41", "1.74 (unfinished)", "3.20 (unfinished)", "3.43 (unfinished)"], "moved_with_spin": false, "rise_in_the_cell's_pressure_from_start_to_top_GPa": -0.8}}, {"cell": 3, "solution_energy_eV": {"r²SCAN": 0.36, "PBEsol": 0.37, "RPBE": 0.7}, "barrier_eV": {"r²SCAN": 1.33, "PBEsol": 1.38, "RPBE": 1.2}, "top_over_the_element_eV": {"r²SCAN": 1.7, "PBEsol": 1.75, "RPBE": 1.9}, "end_over_start_eV": {"r²SCAN": 1.18, "PBEsol": 1.18, "RPBE": 1.12}, "log10_of_the_hop's_rate_per_s": {"100 °C": {"r²SCAN": -5.1, "PBEsol": -5.7, "RPBE": -3.3, "spread": 2.4}, "400 °C": {"r²SCAN": 3.2, "PBEsol": 2.8, "RPBE": 4.2, "spread": 1.4}}, "in_r²SCAN": {"start's_distance_from_the_void_Å": 2.7, "at_the_start": {"neighbours": {"N": {"count": 2, "shortest_Å": 2.12, "mean_Å": 2.13}, "O": {"count": 1, "shortest_Å": 2.45, "mean_Å": 2.45}, "Ta": {"count": 6, "shortest_Å": 2.65, "mean_Å": 2.89}}, "charge_e": -0.07, "volume_Å³": 18.5, "moment_μB": 0.0, "atoms_near": "N 0.74 1.27 1.53; N -1.37 -0.40 -1.60; O 0.32 -2.43 -0.10; O 1.72 0.42 -1.96; Ta -0.75 2.47 0.61; Ta -2.64 0.38 0.09; Ta -0.52 0.17 2.68; Ta -1.70 -2.18 -0.31; Ta 0.29 -0.94 -2.79; N -0.19 2.59 -1.46; N -2.03 1.24 1.84; O 0.40 -1.66 2.61; Ta -1.62 1.33 -2.84"}, "host_atoms_displaced_over_1_Å_at_the_start": {}, "rise_in_the_cell's_pressure_on_insertion_GPa": 0.23, "estimated_change_at_a_relaxed_volume_eV": {"solution_energy": 0.0, "barrier": -0.04}, "at_the_top": {"neighbours": {"N": {"count": 2, "shortest_Å": 2.03, "mean_Å": 2.27}, "O": {"count": 2, "shortest_Å": 2.12, "mean_Å": 2.24}, "Ta": {"count": 5, "shortest_Å": 2.51, "mean_Å": 2.82}}, "charge_e": -0.01, "volume_Å³": 17.9, "moment_μB": 0.0, "atoms_near": "N -1.62 0.96 -0.76; O 0.57 -1.68 -1.16; O 2.23 0.26 0.73; Ta 0.82 0.90 2.20; N -0.77 -0.38 2.37; Ta -2.13 0.76 1.28; Ta -0.26 0.91 -2.52; Ta -0.66 2.82 -0.27; O 1.52 0.14 -2.62; N 1.26 2.86 0.11; Ta -1.16 -2.61 -1.85; N -1.39 -0.81 -3.12; Ta 2.30 -1.71 -2.14"}, "moving_most_across_the_top": "O, 3.0 Å from the guest", "at_the_end": {"neighbours": {"N": {"count": 1, "shortest_Å": 2.02, "mean_Å": 2.02}, "O": {"count": 2, "shortest_Å": 2.13, "mean_Å": 2.16}, "Ta": {"count": 6, "shortest_Å": 2.53, "mean_Å": 2.94}}, "charge_e": -0.02, "volume_Å³": 18.2, "moment_μB": 0.0}, "jump_Å": 2.49, "neighbours_left_behind": 7, "other_atoms_that_moved_over_1_Å": ["O 1.4"], "band": [[0.0, 0.0], [0.8, 0.7], [1.1, 0.69], [1.4, 0.82], [2.0, 1.13], [1.8, 1.14], [1.5, 0.94], [1.6, 0.87], [1.9, 1.16], [2.3, 1.3], [2.5, 1.1]], "other_bands'_tops_eV": ["1.66", "2.04", "2.09", "2.32", "2.00 (unfinished)", "2.29 (unfinished)"], "proposed_paths_that_gave_no_band": 1, "moved_with_spin": false, "rise_in_the_cell's_pressure_from_start_to_top_GPa": 1.29}}, {"cell": 3, "doubts": ["Some of these results are doubtful; see the notes after them."], "solution_energy_eV": {"r²SCAN": 0.06, "PBEsol": 0.16, "RPBE": 0.34}, "barrier_eV": {"r²SCAN": 2.66, "PBEsol": 2.78, "RPBE": 2.42}, "top_over_the_element_eV": {"r²SCAN": 2.72, "PBEsol": 2.94, "RPBE": 2.76}, "end_over_start_eV": {"r²SCAN": 2.56, "PBEsol": 2.76, "RPBE": 2.33}, "log10_of_the_hop's_rate_per_s": {"100 °C": {"r²SCAN": -23.1, "PBEsol": -24.7, "RPBE": -19.8, "spread": 4.9}, "400 °C": {"r²SCAN": -6.8, "PBEsol": -7.7, "RPBE": -5.0, "spread": 2.7}}, "in_r²SCAN": {"start's_distance_from_the_void_Å": 0.6, "at_the_start": {"neighbours": {"N": {"count": 1, "shortest_Å": 2.09, "mean_Å": 2.09}, "O": {"count": 1, "shortest_Å": 2.21, "mean_Å": 2.21}, "Ta": {"count": 8, "shortest_Å": 2.42, "mean_Å": 2.87}}, "charge_e": -0.84, "volume_Å³": 18.4, "moment_μB": 0.0, "atoms_near": "N -2.07 -0.04 0.32; O -0.15 -1.93 -1.06; Ta 1.44 0.37 1.91; Ta -1.04 2.29 0.58; Ta 1.64 -1.35 -1.69; O 1.33 0.68 -2.42; Ta 2.32 1.52 -0.75; Ta -1.69 -2.31 0.25; Ta -0.46 1.85 -2.28; Ta -1.90 -0.32 2.35; O -0.06 -0.34 3.17; N 0.83 2.94 -0.98; N -1.94 0.51 -2.70; Ta -3.22 0.82 -1.11; N 2.00 -1.56 2.45; N -1.85 1.82 2.41; N 2.76 1.93 1.16; O 3.41 -0.27 -1.01"}, "host_atoms_displaced_over_1_Å_at_the_start": {"N": 1, "O": 1}, "rise_in_the_cell's_pressure_on_insertion_GPa": 1.35, "estimated_change_at_a_relaxed_volume_eV": {"solution_energy": -0.03, "barrier": -0.22}, "at_the_top": {"neighbours": {"N": {"count": 1, "shortest_Å": 2.03, "mean_Å": 2.03}, "Ta": {"count": 8, "shortest_Å": 2.4, "mean_Å": 2.95}}, "charge_e": -0.78, "volume_Å³": 20.1, "moment_μB": 0.0, "atoms_near": "N -0.49 -1.91 0.47; Ta 0.63 1.52 1.75; Ta 1.24 0.16 -2.07; N -0.53 0.06 2.61; Ta -1.36 2.15 -1.12; Ta -1.49 -2.05 -1.29; N -0.04 -1.37 -2.62; Ta -2.17 1.08 1.77; N 0.19 1.86 -2.65; N -3.05 1.09 0.01; Ta -0.40 -1.97 2.55; N 2.81 1.31 -1.03; Ta 1.44 2.87 -1.05; Ta -1.30 0.34 -3.27; N -1.00 2.83 1.88"}, "moving_most_across_the_top": "O, 7.3 Å from the guest", "at_the_end": {"neighbours": {"N": {"count": 1, "shortest_Å": 2.02, "mean_Å": 2.02}, "Ta": {"count": 8, "shortest_Å": 2.38, "mean_Å": 2.94}}, "charge_e": -0.77, "volume_Å³": 20.0, "moment_μB": 0.0}, "jump_Å": 2.38, "neighbours_left_behind": 5, "other_atoms_that_moved_over_1_Å": ["Ta 1.3", "Ta 1.2"], "band": [[0.0, 0.0], [0.2, 0.29], [0.2, 0.12], [0.2, 0.38], [0.4, 0.81], [0.9, 1.6], [1.2, 1.51], [1.8, 2.44], [2.3, 2.59], [2.4, 2.71], [2.4, 2.66]], "other_bands'_tops_eV": ["2.72", "2.72", "2.81", "2.88 (unfinished)", "2.92 (unfinished)", "3.07 (unfinished)"], "moved_with_spin": false, "rise_in_the_cell's_pressure_from_start_to_top_GPa": 2.34}, "notes_on_the_results": {"doubts": ["The motion across the top is chiefly that of other atoms, so the barrier of the hopping atom's own step may differ."]}}], "run_times": ["a search for paths on the learned potential PET-MAD-S 1.6 (113 atoms): 5,176 s on 16 vCPUs (AMD EPYC).", "r²SCAN relaxations and elastic bands in our DFT code, for a guest in a void, 21 runs (113 atoms): 29 to 198 s each on one H200.", "searches for saddles and their ends with a learned potential, and not DFT, 10 runs (113 atoms): 41 to 115 s each on one shared H100.", "searches for lower electronic states, and single points in r²SCAN, PBEsol and RPBE, in our DFT code, 9 runs (112 to 113 atoms): 45 to 189 s each on one H200.", "a search for paths on the learned potential PET-MAD-S 1.6, 5 runs (113 atoms): 2,299 to 3,295 s each on 4 vCPUs (AMD EPYC).", "r²SCAN relaxations and elastic bands in our DFT code, for a guest in a void (113 atoms): 62 s on one H100.", "searches for lower electronic states, and single points in r²SCAN, PBEsol and RPBE, in our DFT code, 2 runs (112 to 113 atoms): 52 to 202 s each on one H100.", "r²SCAN relaxation of an element's crystal in our DFT code (1 atoms): 20 s on 8 vCPUs (AMD EPYC).", "PBEsol relaxation of an element's crystal in our DFT code (1 atoms): 16 s on 8 vCPUs (AMD EPYC).", "RPBE relaxation of an element's crystal in our DFT code (1 atoms): 12 s on 8 vCPUs (AMD EPYC)."]}